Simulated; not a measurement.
{"formula": "PdAu3Bi4", "space_group": "Pmm2", "property": "relaxed structure and formation energy", "method": {"name": "r²SCAN", "program": "dft", "known_error": "On compounds other than oxides and halides in our tests, it missed measured formation enthalpies by 0.06 eV per atom and volumes by 1.6% on average. Its competing phases and elements may have used any of our builds. Put on one zero, their energies agreed within 0.13 meV per atom in nine of ten, but about one magnetic run in fifty ended in another state."}, "notes": ["A learned potential took the relaxation's first steps, and DFT finished it. No distortion of lower symmetry was looked for, except any that an order of spins or orbitals brings, so the crystal may be unstable against one.", "The values with spin–orbit coupling rest on a further run, with no atom moved. All the others leave it out. In our tests on four compounds of Pb, formation energies lay 0.12 eV per atom below measured enthalpies on average without the coupling, and 0.03 below with it.", "The hull is built from a list of measured and predicted phases of these elements, in the same method. Most of those were relaxed by a learned potential and then loosely by DFT, which in a few left the potential's cell as it was.", "In our tests the cohesive energies of 22 transition metals missed by 0.4 eV per atom on average, and a compound carries its elements' errors in proportion.", "Without spin–orbit coupling, which lowers free atoms of Tl, Pb, Bi and Po, the cohesive energy is too high.", "The states at the Fermi level are averaged over about 0.1 eV.", "A label such as Au1 counts that element's sites, in the structure's order.", "The formation energy is relative to fcc Pd (ferromagnetic in r²SCAN, unlike the real metal; the moments lower that metal by about 10 meV per Pd atom), fcc Au and rhombohedral Bi.", "Our list of phases has no other structure of this formula, so none was compared."], "values": {"formation_energy_eV_per_atom": -0.06, "energy_above_hull_meV_per_atom": 36, "cohesive_energy_eV_per_atom": 3.0, "band_gap_eV": 0.0, "states_at_fermi_level_per_eV_per_atom": 0.48, "unenhanced_sommerfeld_coefficient_mJ_per_K2_per_mol_of_atoms": 1.12, "density_g_per_cm3": 13.45, "volume_Å3_per_atom": 23.65, "magnetic_order": "none", "formation_energy_with_spin_orbit_eV_per_atom": 0.004, "band_gap_with_spin_orbit_eV": 0.0, "states_at_fermi_level_with_spin_orbit_per_eV_per_atom": 0.49, "dimensions_of_bonding": 3, "is_polar": true, "nearest_neighbours_Å": {"Pd–Bi": 2.79, "Pd–Au": 2.86, "Au–Au": 2.91, "Au–Bi": 2.91}, "neighbours": {"Pd": "7 Bi (1 at 2.79, 4 at 3.01 and 2 at 3.15 Å) and 2 Au at 2.86 Å", "Au1": "2 Pd at 2.86 Å and 7 Bi (1 at 2.91, 4 at 2.98 and 2 at 3.27 Å)", "Au2": "2 Au at 2.91 Å and 7 Bi (1 at 2.98, 4 at 2.99 and 2 at 3.45 Å)", "Au3": "2 Au at 2.91 Å and 7 Bi (1 at 2.95, 4 at 3.04 and 2 at 3.25 Å)", "Bi1": "1 Pd at 2.79 Å and 6 Au (4 at 3.04 and 2 at 3.45 Å)", "Bi2": "7 Au (1 at 2.91, 4 at 2.99 and 2 at 3.25 Å)", "Bi3": "5 Au at 2.98 Å and 2 Pd at 3.15 Å", "Bi4": "3 Au (1 at 2.95 and 2 at 3.27 Å) and 4 Pd at 3.01 Å"}, "shortest_distances_of_other_pairs_Å": {"Bi–Bi": 3.66}, "lowest_mixture_of_other_formulas": [{"formula": "AuBi", "space_group": "P6_3/mmc", "share_of_atoms": 0.5, "formation_energy_eV_per_atom": -0.012, "structure_is_from": "Alexandria"}, {"formula": "PdAuBi2", "space_group": "P-3m1", "share_of_atoms": 0.5, "formation_energy_eV_per_atom": -0.18, "structure_is_from": "OQMD"}], "energy_above_that_mixture_meV_per_atom": 36}, "structure": {"cell": {"a": 4.104, "b": 4.219, "c": 10.928}, "sites": [["Pd", "1a", 0, 0, 0], ["Au", "1b", 0, 0.5, 0.1771], ["Au", "1c", 0.5, 0, 0.491], ["Au", "1d", 0.5, 0.5, 0.6745], ["Bi", "1a", 0, 0, 0.7446], ["Bi", "1b", 0, 0.5, 0.4434], ["Bi", "1c", 0.5, 0, 0.2184], ["Bi", "1d", 0.5, 0.5, 0.9444]], "relaxed_in": "r²SCAN", "before_relaxation": {"source": "a calculated one from the Alexandria database", "space_group": "Pmm2", "cell": {"a": 4.108, "b": 4.252, "c": 11.086}, "sites": [["Pd", "1a", 0, 0, 0], ["Au", "1b", 0, 0.5, 0.1744], ["Au", "1c", 0.5, 0, 0.4945], ["Au", "1d", 0.5, 0.5, 0.6753], ["Bi", "1a", 0, 0, 0.7449], ["Bi", "1b", 0, 0.5, 0.4405], ["Bi", "1c", 0.5, 0, 0.2222], ["Bi", "1d", 0.5, 0.5, 0.9448]]}}, "notes_on_the_results": {"notes": ["The relaxed crystal is itself among the listed phases, one from Alexandria.", "No lower state came from starting with parallel spins."]}, "run_times": {"relaxation_and_ground_state": ["The learned potential PET-MAD, first guess at the structure, which DFT may not use (8 atoms): 13 s on 4 vCPUs (AMD EPYC).", "r²SCAN single point, 5 runs (8 atoms): from 17 s (160 k-points, light settings) to 44 s (432 k-points) on 4 vCPUs (AMD EPYC), summing to 2.4 min.", "r²SCAN relaxation, 2 runs (8 atoms): 20 s (210 k-points, 6 steps) and 25 s (432 k-points, 5 steps) on 16 vCPUs (AMD EPYC).", "r²SCAN single point with band energies (8 atoms, 240 k-points, bands at 203 k-points): 22 s on 16 vCPUs (AMD EPYC).", "r²SCAN single point with density of states (8 atoms, 147 k-points, 1,176-point k-mesh for the density of states): 14 s on 16 vCPUs (AMD EPYC).", "r²SCAN+SOC single point with density of states (8 atoms, 147 k-points, 1,176-point k-mesh for the density of states): 56 s on 16 vCPUs (AMD EPYC).", "Together these used 47 vCPU-minutes."]}}